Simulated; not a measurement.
{"formula": "C8H12Cu2O8P2", "space_group": "P2_1/c", "property": "magnetic ground state among collinear orders", "method": {"name": "r²SCAN+rVV10", "program": "dft", "known_error": "On insulators without a U in our tests, it told rightly whether a magnet has a net moment or is an antiferromagnet in 124 of 135, missed measured ordered moments by 0.4 μB on average, and gave an order to 9 of 22 that really have none. Its competing phases and elements may have used any of our builds. Put on one zero, their energies agreed within 0.13 meV per atom in nine of ten, but about one magnetic run in fifty ended in another state."}, "notes": ["The formula unit of a net moment is CuH₆C₄PO₄.", "The moments are spins alone, and a site's is that within a sphere whose radius is about 0.4 of its atom's shortest bond.", "A label such as O1 counts that element's sites, in the structure's order.", "r²SCAN binds monovalent Cu in oxides too weakly against divalent Cu and the metal, by about 0.1 eV for each Cu atom in our test against measurement. So it makes Cu₂O unstable against CuO and Cu, though the real one is stable.", "Without a U, the gap in r²SCAN+rVV10 of a compound with moments on an open d shell can be several times too narrow."], "caution": "Some of these results are doubtful; see the notes after them.", "structure": {"cell": {"a": 10.708, "b": 7.489, "c": 7.328, "beta": 93.03}, "sites": [["Cu", "4e", 0.0349, 0.1884, 0.0663], ["H", "4e", 0.1786, 0.0739, 0.3057], ["H", "4e", 0.1728, 0.5604, 0.6412], ["H", "4e", 0.3052, 0.0644, 0.8515], ["H", "4e", 0.3149, 0.6697, 0.3324], ["H", "4e", 0.3779, 0.2596, 0.5984], ["H", "4e", 0.4523, 0.6984, 0.6141], ["C", "4e", 0.3029, 0.5462, 0.2536], ["C", "4e", 0.4033, 0.5238, 0.1205], ["C", "4e", 0.4313, 0.1457, 0.5545], ["C", "4e", 0.4728, 0.6691, 0.0636], ["P", "4e", 0.1444, 0.5462, 0.1563], ["O", "4e", 0.0598, 0.506, 0.3146], ["O", "4e", 0.1193, 0.7281, 0.0645], ["O", "4e", 0.1318, 0.1046, 0.5138], ["O", "4e", 0.1884, 0.0663, 0.1718]], "relaxed_in": "r²SCAN+rVV10", "starting_structure": "a measured one from the Crystallography Open Database"}, "values": {"magnetic_order": "ferrimagnetic", "kind_of_order_is_decided_in_this_method": false, "net_moment_μB_per_formula_unit": 0.5, "magnetisation_T": 0.04, "site_moments_μB": {"Cu": [0.71, -0.71], "O1": [0.05, -0.05], "O2": [0.06, -0.05], "O3": [0.05, -0.04], "O4": [0.04, -0.04]}, "list_of_orders": [{"order": "spins opposed in all of the Cu–Cu pairs at 3.06 Å, half at 3.78 Å, half at 4.69 Å and none at 10.45 Å", "energy_meV_per_magnetic_atom": -0.9}, {"order": "spins opposed in all of the Cu–Cu pairs at 3.06 Å, half at 3.78 Å, half at 4.69 Å and all at 10.45 Å", "energy_meV_per_magnetic_atom": -0.9}, {"order": "spins opposed in none of the Cu–Cu pairs at 3.06 Å, all at 3.78 Å, all at 4.69 Å and all at 10.45 Å", "energy_meV_per_magnetic_atom": -0.7}, {"order": "spins opposed in none of the Cu–Cu pairs at 3.06 Å, all at 3.78 Å, all at 4.69 Å and none at 10.45 Å", "energy_meV_per_magnetic_atom": -0.7}, {"order": "the ground state's order (spins opposed in half of the Cu–Cu pairs at 3.06 Å, half at 3.78 Å, half at 4.69 Å and half at 10.45 Å)", "energy_meV_per_magnetic_atom": -0.3}, {"order": "parallel spins", "energy_meV_per_magnetic_atom": 0}]}, "ground_state": {"method": "r²SCAN+rVV10", "program": "dft", "energy_above_hull_meV_per_atom": 118}, "notes_on_the_results": {"notes": ["By their coarse meshes of k-points, the list's energies can be several meV off.", "The lowest orders that were compared lie within 1 meV per magnetic atom of each other, so in this method the crystal would order only below about 10 K, if at all, unless other pairs of spins couple more strongly.", "The magnetic order is undecided, since the lowest states are too close to rank with confidence. One of them has opposed spins and no net moment, and the values are for another. Spins are opposed in half of the Cu–Cu pairs at 3.06 Å and in half at 3.78 Å.", "No state is clearly lower than this one, of those found from 16 collinear starts. The list's distances and energies, per Cu, are from rougher runs with fewer k-points, on the structure relaxed from parallel spins. With the full k-points, and relaxed only where that promised a gain, this state lies 0.3 meV per Cu below parallel spins. Relaxing this order promised next to no gain, so its structure is the one to which the parallel start relaxed. The gap depends on the order: in r²SCAN+rVV10 and on the same k-points, another state, with opposed spins and no net moment, has a gap that is 0.07 eV wider. In the rougher runs, an opposed order at −0.7 meV per Cu has a gap in r²SCAN+rVV10 that is 0.13 eV wider than parallel spins'. The list leaves out further states, from −0.7 up."]}}